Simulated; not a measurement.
{"formula": "TlAgRe2O8", "space_group": "C2/m", "property": "band gap", "method": {"name": "HSE06, without phonons or spin–orbit coupling, but for the values that name the coupling", "program": "dft"}, "notes": ["The change that spin–orbit coupling makes to the gap is from HSE06 made self-consistent with it.", "Coordinates of k are in the reciprocal axes of the conventional cell."], "caution": "The crystal's structure or ground state is in some doubt; see the notes after the results.", "structure": {"cell": {"a": 10.422, "b": 5.68, "c": 6.978, "beta": 112.49}, "sites": [["Tl", "2a", 0, 0, 0], ["Ag", "2d", 0, 0.5, 0.5], ["Re", "4i", 0.2189, 0, 0.6881], ["O", "4i", 0.1593, 0, 0.4198], ["O", "4i", 0.3985, 0, 0.788], ["O", "8j", 0.1546, 0.2464, 0.7685]], "relaxed_in": "r²SCAN+rVV10", "starting_structure": "a calculated one from the Alexandria database"}, "values": {"band_gap_eV": 4.25, "gap_type": "direct", "valence_top_at": "zone-boundary point k = (0.5, 0.5, 0)", "conduction_bottom_at": "zone-boundary point k = (0.5, 0.5, 0)", "least_direct_gap_eV": 4.25, "band_gap_with_spin_orbit_eV": 4.15, "least_direct_gap_with_spin_orbit_eV": 4.15}, "ground_state": {"method": "r²SCAN+rVV10", "program": "dft", "energy_above_hull_meV_per_atom": 44, "band_gap_eV": 3.02, "band_gap_with_spin_orbit_eV": 2.93, "magnetic_order": "none"}, "notes_on_the_results": {"notes": ["The valence bands are as high at the zone-boundary point k = (0, 0, 0.5), to within 0.01 eV.", "The remaining notes are on the crystal's structure and ground state.", "The crystal's relaxation moved far from the starting structure.", "The crystal's strongest bonds, judged by their lengths, formed layers before its relaxation, and now form a three-dimensional network."], "on_the_method": {"known_error": "In our tests on 35 oxides of early transition metals to which it gave over 4 eV, HSE06's gap was always wider than the measured one, mostly an edge of absorption, by 1.0 eV on average."}}, "run_times": {"this_property": ["HSE06 single point with band energies, 2 runs (12 atoms): 8 s (3×3×3 k-mesh, bands at 3 k-points) and 23 s (30 k-points, bands at 7 k-points) on 16 vCPUs.", "HSE06+SOC single point with band energies (12 atoms, 3×3×3 k-mesh, bands at 3 k-points): 92 s on 16 vCPUs (Intel Xeon).", "Together these used 33 vCPU-minutes."]}}